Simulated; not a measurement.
{"material": "amorphous SiO₂/largely crystalline HfO₂ with an oxide layer of 50% Rb and 50% Zr", "family": "dipole layers between amorphous silica and largely crystalline hafnia", "design": {"dopant": "Rb", "codopant": "Zr", "share": 50}, "added_cations_1e14_per_cm2": {"Rb": 3.63, "Zr": 3.63}, "method": "Learned potentials made this structure. NEP89 quenched the two films, and PET-MAD relaxed them, and then, with every mass set to 25 u, melted the middle of the stack at 5000 K, held it at 3200 K for 4.5 ps, cooled it to 1400 K in 9 ps and then to 100 K, and relaxed it. r²SCAN at 500 eV (PAW, Γ point, dipole correction) then relaxed it for up to 12 steps, towards 0.12 eV/Å. Atoms tagged 0 stayed where the potentials put them, and those tagged 2 moved as one body. The undoped stacks' and crystalline oxides' values were calculated beforehand in the DFT code, with the same PAW files. A threshold shift is the vacuum step of a blank, which is the same stack with a layer of HfO₂, less this stack's.", "check_against_measurements": "This method missed its check: for six elements, differences between mean shifts were 0.32 V off, where 0.25 was allowed and predicting no change gives 0.44. That supports a large change's direction, and not its size. The other quantities are unchecked. No measured shift was compared for Rb. No measured shift was compared for Zr.", "limits": "There is no silicon channel, gate metal or fixed charge, and the layer was put at the interface by hand. The potentials have no explicit long-range electrostatics. PET-MAD's energies favour large dipoles more than r²SCAN's do, so it probably exaggerates differences between layers. The slab's free faces can set its gap. The melt's height is fixed by an assumed volume for each oxide, which the added thickness mostly repeats.", "note": "This is one small glass. Its step scatters from glass to glass by 0.6 to 1.2 V, depending on the layer, so only the mean of many is a prediction. A state's shares are as the DFT code divides it among the atoms, and another division would give other shares.", "zero_of_the_shifts": "The blank only adds HfO₂ to HfO₂, which should shift nothing, yet its vacuum step lies 0.26 ± 0.05 V from that of the stack with no layer, for an unknown cause. So the zero of these shifts is unsure by about that much, and those from the blank were mostly more negative than the measured ones.", "threshold_shift_of_all_cells_V": {"mean": -1.13, "standard_error": 0.084, "cells": 127, "mean_from_the_stack_with_no_layer": -0.869}, "r2SCAN": {"vacuum_step_hafnia_less_silica_eV": -0.881, "slab_gap_eV": 3.284, "highest_filled_state_shares": {"O": 0.94, "Si": 0.05, "Hf": 0.0, "Zr": 0.0, "Rb": 0.01}, "lowest_empty_state_shares": {"O": 0.5, "Si": 0.06, "Hf": 0.02, "Zr": 0.36, "Rb": 0.06}, "threshold_shift_V": -0.744, "largest_force_left_eV_per_angstrom": 0.078, "dopants": {"Rb": {"effective_coordination_number": 5.07, "oxygen_bond_angstrom": 2.901, "share_of_its_oxygens_on_Si": 0.62, "share_of_its_oxygens_on_Hf": 0.38}, "Zr": {"effective_coordination_number": 4.6, "oxygen_bond_angstrom": 2.021, "share_of_its_oxygens_on_Si": 0.47, "share_of_its_oxygens_on_Hf": 0.47}}, "Si_O_Si_bridges": 43, "oxygens_on_one_Si": 10, "O_O_bonds": 0}, "structure_from_the_learned_potentials": {"cell_angstrom": [10.5, 10.5, 29.0], "elements": "O Si O O O O O O O O O O O Si Si Si O O Si Si O O O O Si Si O Si Si O Si O Si O O O O Si O Si Si O O O Si O O O O O Si O O O O O O O Si O Si O Si O O Si Si Si Si O O O O Hf O O O Hf O O O Hf O O Hf O O Hf Hf O O Hf O O O O Hf O O O O Hf Hf O Hf O Hf Hf O Hf O O O Hf O O Hf O O Hf O O O Hf Hf O Hf O O O O Hf Hf O O Hf O O O O O Hf O O O Zr Zr Zr O Rb Rb Rb O Rb O O O O O O O Zr", "tags": "100110001110111100110010000011100110110001111101011010011110000111001100121121222111221122211111122121222221211212221121221121112212211221112221111111111111111111", "positions_angstrom": [[5.912, 9.865, 9.845], [8.002, 7.991, 5.891], [7.133, 3.147, 7.262], [7.906, 6.592, 9.384], [2.487, 6.431, 10.496], [8.863, 3.274, 5.354], [6.727, 7.056, 5.505], [1.797, 2.548, 8.341], [2.324, 7.798, 12.559], [3.664, 5.498, 12.896], [5.57, 6.128, 14.614], [3.029, 1.208, 6.427], [3.938, 8.561, 10.575], [7.463, 10.31, 10.086], [0.041, 4.279, 11.713], [2.256, 7.672, 15.819], [7.755, 9.486, 5.23], [6.931, 1.698, 5.006], [5.156, 5.097, 13.454], [1.679, 0.112, 10.583], [6.109, 5.636, 7.637], [7.339, 0.576, 7.366], [0.176, 3.633, 10.191], [2.779, 5.827, 8.243], [5.842, 5.8, 6.05], [6.678, 1.872, 8.133], [9.803, 2.257, 7.81], [6.895, 0.259, 5.807], [4.334, 9.768, 9.581], [1.975, 6.487, 14.686], [2.225, 6.241, 13.092], [10.271, 7.116, 8.022], [10.006, 3.238, 6.492], [1.685, 0.418, 12.174], [6.365, 5.143, 12.344], [5.298, 10.439, 5.809], [6.988, 4.333, 9.979], [7.445, 4.219, 11.549], [10.113, 4.796, 6.938], [2.876, 5.554, 6.643], [8.895, 7.682, 8.681], [7.354, 1.43, 9.576], [8.974, 4.747, 11.826], [0.492, 1.0, 9.915], [2.487, 7.943, 10.947], [0.403, 3.113, 12.773], [8.03, 8.326, 7.476], [3.599, 4.003, 10.104], [1.516, 6.285, 6.058], [3.209, 0.409, 10.033], [7.527, 1.234, 12.828], [4.183, 9.732, 7.975], [7.38, 2.688, 12.085], [0.881, 2.665, 5.842], [4.234, 6.1, 5.92], [1.4, 9.013, 10.362], [6.433, 1.092, 13.998], [5.081, 6.206, 9.803], [3.553, 5.482, 9.658], [3.01, 3.944, 6.45], [10.464, 6.344, 6.599], [6.355, 4.455, 5.235], [4.367, 0.51, 7.013], [0.952, 5.489, 12.363], [7.486, 0.032, 11.711], [6.504, 5.718, 9.203], [2.219, 2.569, 6.761], [7.271, 3.165, 5.65], [0.384, 2.415, 9.092], [8.592, 9.138, 9.683], [9.401, 7.14, 5.592], [5.075, 1.674, 7.915], [7.362, 9.818, 20.038], [9.15, 9.949, 23.567], [5.589, 9.591, 18.28], [0.448, 9.817, 19.923], [5.65, 8.486, 22.173], [9.161, 5.665, 19.882], [2.15, 0.708, 21.987], [2.151, 3.234, 22.175], [7.401, 0.743, 23.942], [7.363, 8.303, 18.538], [6.998, 7.546, 16.607], [2.129, 7.186, 18.677], [7.399, 7.367, 22.463], [3.898, 5.993, 23.934], [5.608, 2.06, 18.378], [3.757, 3.114, 18.358], [2.151, 9.951, 23.568], [3.901, 8.801, 23.994], [9.148, 0.703, 21.984], [5.653, 0.519, 19.796], [4.466, 3.928, 16.645], [9.084, 9.485, 18.237], [2.075, 1.747, 18.122], [7.414, 7.076, 20.267], [7.514, 3.12, 18.461], [3.9, 0.743, 23.938], [2.15, 8.484, 22.176], [2.328, 9.684, 18.087], [5.651, 5.96, 21.982], [2.179, 5.668, 19.906], [3.9, 2.118, 22.468], [9.15, 3.229, 22.178], [5.65, 4.702, 23.564], [7.397, 3.553, 23.993], [3.899, 7.369, 22.465], [0.373, 3.129, 18.771], [7.399, 8.801, 23.99], [3.872, 8.339, 18.783], [3.892, 7.047, 20.417], [0.402, 3.55, 23.993], [9.287, 4.296, 18.249], [5.651, 9.952, 23.567], [9.152, 8.48, 22.175], [0.398, 5.991, 23.943], [9.108, 0.387, 19.828], [4.059, 4.578, 19.721], [9.154, 5.953, 21.982], [2.172, 0.474, 19.862], [2.144, 5.957, 21.984], [3.901, 3.552, 23.993], [9.235, 1.776, 18.345], [0.305, 8.228, 18.568], [0.4, 7.364, 22.468], [0.308, 7.065, 20.335], [5.814, 5.627, 19.919], [0.829, 7.85, 16.583], [0.401, 8.8, 23.995], [7.4, 5.994, 23.934], [3.679, 7.318, 16.635], [2.15, 4.701, 23.566], [7.399, 2.116, 22.468], [0.397, 4.533, 20.226], [3.785, 1.876, 20.221], [0.401, 2.115, 22.467], [5.65, 3.235, 22.173], [9.157, 7.004, 18.362], [3.864, 9.83, 20.166], [0.478, 1.836, 20.329], [5.653, 0.709, 21.986], [9.15, 4.7, 23.567], [0.398, 0.741, 23.939], [7.418, 1.816, 20.226], [5.482, 7.099, 18.556], [5.537, 6.193, 16.642], [0.443, 1.318, 13.437], [5.553, 2.497, 15.574], [1.997, 4.289, 18.299], [8.452, 0.228, 16.002], [9.36, 5.881, 15.759], [5.079, 8.922, 13.719], [6.435, 4.904, 17.994], [4.392, 2.239, 11.672], [7.295, 2.796, 16.409], [5.101, 3.577, 13.961], [0.95, 1.173, 15.309], [7.474, 4.457, 20.176], [2.608, 9.16, 15.217], [9.022, 1.015, 13.447], [4.113, 1.131, 16.007], [2.421, 0.312, 16.371]]}, "structure_after_r2SCAN": {"cell_angstrom": [10.5, 10.5, 29.0], "elements": "O Si O O O O O O O O O O O Si Si Si O O Si Si O O O O Si Si O Si Si O Si O Si O O O O Si O Si Si O O O Si O O O O O Si O O O O O O O Si O Si O Si O O Si Si Si Si O O O O Hf O O O Hf O O O Hf O O Hf O O Hf Hf O O Hf O O O O Hf O O O O Hf Hf O Hf O Hf Hf O Hf O O O Hf O O Hf O O Hf O O O Hf Hf O Hf O O O O Hf Hf O O Hf O O O O O Hf O O O Zr Zr Zr O Rb Rb Rb O Rb O O O O O O O Zr", "tags": "100110001110111100110010000011100110110001111101011010011110000111001100121121222111221122211111122121222221211212221121221121112212211221112221111111111111111111", "positions_angstrom": [[5.904, 9.835, 9.844], [8.002, 7.991, 5.891], [7.133, 3.147, 7.262], [7.926, 6.555, 9.361], [2.539, 6.318, 10.52], [8.863, 3.274, 5.354], [6.727, 7.056, 5.505], [1.797, 2.548, 8.341], [2.386, 7.612, 12.598], [3.615, 5.224, 12.85], [5.44, 5.801, 14.679], [3.029, 1.208, 6.427], [3.943, 8.475, 10.556], [7.462, 10.27, 10.063], [-0.015, 4.141, 11.751], [2.149, 7.261, 15.86], [7.755, 9.486, 5.23], [6.931, 1.698, 5.006], [5.071, 4.81, 13.479], [1.644, -0.001, 10.585], [6.109, 5.636, 7.637], [7.339, 0.576, 7.366], [0.162, 3.454, 10.257], [2.779, 5.827, 8.243], [5.842, 5.8, 6.05], [6.678, 1.872, 8.133], [9.803, 2.257, 7.81], [6.895, 0.259, 5.807], [4.325, 9.701, 9.584], [1.921, 6.155, 14.652], [2.214, 6.03, 13.055], [10.271, 7.116, 8.022], [10.006, 3.238, 6.492], [1.602, 0.376, 12.16], [6.296, 4.923, 12.39], [5.298, 10.439, 5.809], [6.985, 4.282, 9.982], [7.413, 4.089, 11.558], [10.113, 4.796, 6.938], [2.876, 5.554, 6.643], [8.895, 7.682, 8.681], [7.345, 1.399, 9.571], [8.929, 4.641, 11.826], [0.503, 0.857, 9.809], [2.522, 7.827, 10.989], [0.293, 3.034, 12.894], [8.03, 8.326, 7.476], [3.729, 3.932, 9.952], [1.516, 6.285, 6.058], [3.172, 0.305, 10.048], [7.527, 1.093, 12.832], [4.183, 9.732, 7.975], [7.393, 2.554, 12.098], [0.881, 2.665, 5.842], [4.234, 6.1, 5.92], [1.395, 8.885, 10.444], [6.387, 0.86, 13.94], [5.112, 6.19, 9.811], [3.607, 5.434, 9.621], [3.01, 3.944, 6.45], [10.464, 6.344, 6.599], [6.355, 4.455, 5.235], [4.367, 0.51, 7.013], [0.927, 5.362, 12.284], [7.554, -0.055, 11.676], [6.525, 5.68, 9.204], [2.219, 2.569, 6.761], [7.271, 3.165, 5.65], [0.389, 2.322, 9.082], [8.606, 9.106, 9.669], [9.401, 7.14, 5.592], [5.075, 1.674, 7.915], [7.251, 9.282, 20.084], [9.034, 9.38, 23.61], [5.471, 9.091, 18.323], [0.341, 9.281, 19.946], [5.534, 7.917, 22.216], [9.04, 5.128, 19.924], [2.034, 0.14, 22.03], [2.035, 2.665, 22.218], [7.285, 0.174, 23.986], [7.258, 7.79, 18.587], [6.889, 7.062, 16.66], [2.011, 6.687, 18.726], [7.283, 6.798, 22.506], [3.782, 5.424, 23.977], [5.495, 1.56, 18.446], [3.661, 2.625, 18.424], [2.034, 9.382, 23.611], [3.785, 8.232, 24.037], [9.032, 0.134, 22.027], [5.542, -0.007, 19.843], [4.359, 3.464, 16.697], [8.96, 8.982, 18.256], [1.991, 1.262, 18.16], [7.3, 6.534, 20.307], [7.397, 2.602, 18.506], [3.784, 0.174, 23.981], [2.034, 7.915, 22.219], [2.252, 9.219, 18.11], [5.535, 5.391, 22.025], [2.054, 5.159, 19.948], [3.784, 1.549, 22.51], [9.034, 2.66, 22.221], [5.534, 4.134, 23.606], [7.281, 2.984, 24.036], [3.783, 6.8, 22.508], [0.262, 2.618, 18.822], [7.283, 8.232, 24.033], [3.751, 7.84, 18.832], [3.775, 6.511, 20.453], [0.285, 2.981, 24.036], [9.176, 3.782, 18.29], [5.535, 9.383, 23.61], [9.036, 7.911, 22.218], [0.281, 5.422, 23.986], [8.996, -0.138, 19.863], [3.952, 4.063, 19.77], [9.038, 5.384, 22.025], [2.064, -0.05, 19.9], [2.028, 5.388, 22.027], [3.785, 2.984, 24.036], [9.117, 1.261, 18.384], [0.183, 7.705, 18.61], [0.284, 6.795, 22.511], [0.198, 6.514, 20.368], [5.703, 5.112, 19.964], [0.717, 7.354, 16.625], [0.285, 8.231, 24.038], [7.284, 5.425, 23.978], [3.559, 6.89, 16.676], [2.034, 4.132, 23.609], [7.283, 1.547, 22.512], [0.272, 3.99, 20.281], [3.666, 1.349, 20.26], [0.284, 1.546, 22.51], [5.534, 2.666, 22.216], [9.041, 6.489, 18.409], [3.747, 9.301, 20.229], [0.363, 1.292, 20.358], [5.537, 0.14, 22.029], [9.034, 4.132, 23.61], [0.282, 0.172, 23.982], [7.311, 1.271, 20.266], [5.356, 6.596, 18.602], [5.416, 5.721, 16.706], [0.412, 1.209, 13.511], [5.443, 2.108, 15.545], [1.884, 3.791, 18.355], [8.431, -0.196, 15.994], [9.227, 5.398, 15.818], [5.047, 8.669, 14.05], [6.341, 4.419, 18.039], [4.462, 2.146, 11.519], [7.161, 2.319, 16.446], [4.999, 3.282, 13.966], [0.926, 0.891, 15.36], [7.351, 3.913, 20.219], [2.455, 8.766, 15.288], [8.995, 0.888, 13.519], [4.062, 0.666, 15.944], [2.347, -0.08, 16.417]]}, "run_times": ["melt and quench of 2 cells with the learned potential PET-MAD, 64 runs (162 atoms): 2,123 to 4,220 s each on 4 vCPUs (AMD EPYC, Intel Xeon).", "r²SCAN relaxation, 127 runs (162 atoms): 100 to 1,238 s each on 16 vCPUs (AMD EPYC, Intel Xeon).", "HSE06 single point, 4 runs (162 atoms): 411 to 592 s each on 16 vCPUs (AMD EPYC)."]}